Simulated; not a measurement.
{"formula": "Y3CuZn3", "space_group": "C2/m", "property": "Bader charges", "method": {"name": "r²SCAN, with Bader's analysis of the density", "program": "our DFT code", "known_error": "In our tests on over 100 crystals, our DFT code's and VASP's mean charges of an element differed by 0.01 e in the median, and by about 0.3 e at most, in perchlorates, where our DFT code's match a calculation with all the electrons."}, "notes": ["Sites are numbered by element in the order of the structure's list, and are given only where an element's atoms differ by 0.05 e or more.", "A Bader charge is not an oxidation state: in a salt it's usually smaller, and in an alloy it also counts how the atoms share the space.", "Our own script averages the atoms' charges, and gives any maximum of the density on a bond between two like atoms of a non-metal or metalloid to those atoms.", "Electrons between the atoms, as in an electride, count as an atom's unless the density has a maximum there."], "structure": {"cell": {"a": 9.876, "b": 4.421, "c": 14.535, "beta": 109.22}, "sites": [["Y", "4i", 0.041, 0, 0.3872], ["Y", "4i", 0.1074, 0, 0.9236], ["Y", "4i", 0.2596, 0, 0.2314], ["Cu", "4i", 0.2503, 0, 0.6024], ["Zn", "4i", 0.3642, 0, 0.4558], ["Zn", "4i", 0.3995, 0, 0.9207], ["Zn", "4i", 0.4436, 0, 0.7619]], "relaxed_in": "r²SCAN", "starting_structure": "a calculated one from the Alexandria database"}, "values": {"mean_charges_e": {"Y": 1.51, "Cu": -0.92, "Zn": -1.2}, "charges_of_unlike_sites_e": {"Y1": 1.6, "Y2": 1.45, "Y3": 1.48, "Zn1": -0.7, "Zn2": -1.51, "Zn3": -1.39}, "mean_basin_volumes_Å3": {"Y": 18.2, "Cu": 20.0, "Zn": 25.1}}, "ground_state": {"method": "r²SCAN", "program": "our DFT code", "energy_above_hull_meV_per_atom": 38, "magnetic_order": "none"}, "run_times": {"this_property": ["Our DFT code, r²SCAN single point with Bader charges (14 atoms, 288 k-points): 66 s on 16 vCPUs (Intel Xeon)."]}}